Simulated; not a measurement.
{"formula": "CsKLi4Sb2", "space_group": "Pmm2", "property": "relaxed structure and formation energy", "method": {"name": "r²SCAN+rVV10", "program": "dft"}, "notes": ["A learned potential took the relaxation's first steps, and DFT finished it. No distortion of lower symmetry was looked for, except any that an order of spins or orbitals brings, so the crystal may be unstable against one.", "The values with spin–orbit coupling rest on a further run, with no atom moved. All the others leave it out.", "The hull is built from a list of measured and predicted phases of these elements, in the same method. Most of those were relaxed by a learned potential and then loosely by DFT, which in a few left the potential's cell as it was.", "A label such as Li1 counts that element's sites, in the structure's order.", "The formation energy is relative to bcc Cs, bcc K, bcc Li and rhombohedral Sb.", "Our list of phases has no other structure of this formula, so none was compared.", "Without spin–orbit coupling, a narrow gap in r²SCAN+rVV10 of a compound of Sb, Te, Hg or Tl can be too wide as well as too narrow."], "values": {"formation_energy_eV_per_atom": -0.683, "energy_above_hull_meV_per_atom": 12, "cohesive_energy_eV_per_atom": 2.4, "band_gap_eV": 1.14, "gap_is_direct": true, "least_direct_gap_eV": 1.14, "density_g_per_cm3": 3.11, "volume_Å3_per_atom": 29.57, "magnetic_order": "none", "formation_energy_with_spin_orbit_eV_per_atom": -0.683, "band_gap_with_spin_orbit_eV": 1.1, "least_direct_gap_with_spin_orbit_eV": 1.1, "dimensions_of_bonding": 3, "is_polar": true, "nearest_neighbours_Å": {"Li–Li": 2.77, "Li–Sb": 2.79, "Cs–Li": 3.57, "K–Li": 3.57}, "neighbours": {"Cs": "8 Li (2 at 3.57, 2 at 3.76 and 4 at 3.89 Å), 6 Sb (2 at 3.90, 2 at 4.00 and 2 at 4.38 Å) and 4 K at 4.59 Å", "K": "8 Li (2 at 3.57, 2 at 3.74 and 4 at 3.89 Å), 6 Sb (2 at 3.84, 2 at 4.03 and 2 at 4.45 Å) and 4 Cs at 4.59 Å", "Li1": "3 Sb (2 at 2.80 and 1 at 2.81 Å), 3 Li at 2.82 Å, 2 Cs at 3.57 and 3.76 Å and 2 K at 3.89 Å", "Li2": "3 Li (1 at 2.77 and 2 at 2.82 Å), 3 Sb (1 at 2.79 and 2 at 2.80 Å), 2 K at 3.57 and 3.74 Å and 2 Cs at 3.89 Å", "Sb1": "6 Li (4 at 2.80 and 2 at 2.81 Å), 2 K at 3.84 Å and 2 Cs at 4.00 Å [2 more K at 4.45 Å]", "Sb2": "6 Li (2 at 2.79 and 4 at 2.80 Å), 2 Cs at 3.90 Å and 2 K at 4.03 Å [2 more Cs at 4.38 Å]"}, "lowest_mixture_of_other_formulas": [{"formula": "CsLi2Sb", "space_group": "Pmmn", "share_of_atoms": 0.5, "formation_energy_eV_per_atom": -0.703, "structure_is_from": "OQMD"}, {"formula": "KLi2Sb", "space_group": "Pmmn", "share_of_atoms": 0.5, "formation_energy_eV_per_atom": -0.686, "structure_is_by_analogy": true}], "energy_above_that_mixture_meV_per_atom": 12}, "structure": {"cell": {"a": 4.776, "b": 7.326, "c": 6.76}, "sites": [["Cs", "1a", 0, 0, 0], ["K", "1d", 0.5, 0.5, 0.2079], ["Li", "2g", 0, 0.1922, 0.5151], ["Li", "2h", 0.5, 0.3107, 0.6944], ["Sb", "1b", 0, 0.5, 0.7628], ["Sb", "1c", 0.5, 0, 0.4565]], "relaxed_in": "r²SCAN+rVV10", "before_relaxation": {"source": "a calculated one from the Open Quantum Materials Database", "space_group": "Pmm2", "cell": {"a": 4.766, "b": 7.29, "c": 6.728}, "sites": [["Cs", "1a", 0, 0, 0], ["K", "1d", 0.5, 0.5, 0.2101], ["Li", "2g", 0, 0.1919, 0.5156], ["Li", "2h", 0.5, 0.3102, 0.6939], ["Sb", "1b", 0, 0.5, 0.7642], ["Sb", "1c", 0.5, 0, 0.4532]]}}, "notes_on_the_results": {"notes": ["No moments survive from a start with parallel spins.", "The band gap is direct, at Γ."], "on_the_method": {"known_error": "On compounds with a large volume per atom in our tests, it missed measured formation enthalpies by 0.06 eV per atom and volumes by 1.7% on average. Its competing phases and elements may have used any of our builds. Put on one zero, their energies agreed within 0.13 meV per atom in nine of ten, but about one magnetic run in fifty ended in another state."}}, "run_times": {"relaxation_and_ground_state": ["The learned potential PET-MAD, first guess at the structure, which DFT may not use (8 atoms): 12 s on 4 vCPUs (AMD EPYC).", "r²SCAN+rVV10 single point, 3 runs (8 atoms): from 5 s (24 k-points) to 14 s (54 k-points, spin-polarised) on 4 vCPUs (Intel Xeon), summing to 32 s.", "r²SCAN+rVV10 relaxation (8 atoms, 54 k-points, 5 steps): 17 s on 4 vCPUs (Intel Xeon).", "r²SCAN+rVV10 single point with band energies (8 atoms, 48 k-points, bands at 78 k-points): 6 s on 16 vCPUs (Intel Xeon).", "r²SCAN+rVV10 single point with band energies (8 atoms, 48 k-points, bands at 16 k-points): 10 s on 4 vCPUs (Intel Xeon).", "r²SCAN+rVV10+SOC single point with band energies (8 atoms, 24 k-points, bands at 12 k-points): 7 s on 16 vCPUs (Intel Xeon).", "Together these used 8.2 vCPU-minutes."]}}